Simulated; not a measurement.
{"formula": "KCu2(SO4)2(OH)2", "space_group": "C2/m", "property": "magnetic ground state among collinear orders", "method": {"name": "r²SCAN", "program": "dft", "known_error": "On insulators without a U in our tests, it told rightly whether a magnet has a net moment or is an antiferromagnet in 124 of 135, missed measured ordered moments by 0.4 μB on average, and gave an order to 9 of 22 that really have none. Its competing phases and elements may have used any of our builds. Put on one zero, their energies agreed within 0.13 meV per atom in nine of ten, but about one magnetic run in fifty ended in another state."}, "notes": ["The moments are spins alone, and a site's is that within a sphere whose radius is about 0.4 of its atom's shortest bond.", "A label such as O1 counts that element's sites, in the structure's order."], "caution": "Some of these results are doubtful; see the notes after them.", "structure": {"cell": {"a": 9.192, "b": 6.201, "c": 7.852, "beta": 119.89}, "sites": [["K", "2a", 0, 0, 0], ["Cu", "4f", 0.25, 0.25, 0.5], ["H", "4i", 0.206, 0, 0.6952], ["S", "4i", 0.425, 0, 0.2126], ["O", "4i", 0.1687, 0, 0.5553], ["O", "4i", 0.3182, 0, 0.0007], ["O", "4i", 0.327, 0, 0.3138], ["O", "8j", 0.0342, 0.3013, 0.2697]], "relaxed_in": "r²SCAN", "starting_structure": "a calculated one from the Materials Project"}, "values": {"magnetic_order": "ferromagnetic", "kind_of_order_is_decided_in_this_method": false, "net_moment_μB_per_formula_unit": 1.0, "magnetisation_T": 0.06, "site_moments_μB": {"Cu": [0.65, 0.04], "O1": 0.04, "O4": [0.04, 0.0]}, "list_of_orders_from_another_structure_or_filling": [{"order": "parallel spins", "energy_meV_per_magnetic_atom": 0}, {"order": "spins opposed in none of the Cu–Cu pairs at 3.11 Å, none at 4.61 Å, none at 5.56 Å and all at 6.81 Å", "energy_meV_per_magnetic_atom": 0.2}, {"order": "spins opposed in none of the Cu–Cu pairs at 3.11 Å, all at 4.61 Å, all at 5.56 Å and none at 6.81 Å", "energy_meV_per_magnetic_atom": 0.5}, {"order": "spins opposed in none of the Cu–Cu pairs at 3.11 Å, all at 4.61 Å, all at 5.56 Å and all at 6.81 Å", "energy_meV_per_magnetic_atom": 1.1}, {"order": "spins opposed in all of the Cu–Cu pairs at 3.11 Å, none at 4.61 Å, all at 5.56 Å and none at 6.81 Å", "energy_meV_per_magnetic_atom": 126}]}, "ground_state": {"method": "r²SCAN", "program": "dft", "energy_above_hull_meV_per_atom": 32}, "notes_on_the_results": {"notes": ["By their coarse meshes of k-points, the list's energies can be several meV off.", "The runs in the list of orders had another structure, spin state or filling of the orbitals than the ground state, so their energies don't measure the coupling of its spins.", "The magnetic order is undecided, since an order that lay near or below parallel spins in rougher runs has no final run on this structure. The values are for the lowest that has one.", "This is the lowest state found from 12 collinear starts. The list's distances and energies, per magnetic atom, are from rougher runs with fewer k-points, on the structure to which parallel spins first relaxed. With the two compared states relaxed and with the full k-points, the best other state (spins opposed in half of the pairs at 5.56 Å) lies 7.1 meV per magnetic atom higher. The list leaves out further states. The atoms that count as magnetic here are half of the Cu.", "Parallel spins end 62 meV per magnetic atom lower from a later start than from their first one, which may come from another structure, other moments or another filling of the orbitals.", "A distortion to a lower symmetry strains the crystal by up to 2.0% and shifts atoms by up to 0.08 Å, which is averaged out in the structure that is given. Before that averaging, half of Cu has 6 O (2 at 1.90, 2 at 1.99 and 2 at 2.45 Å) and half has 6 O (2 at 1.83, 2 at 1.87 and 2 at 2.48 Å).", "Another order, which lay 0.2 meV per magnetic atom above parallel spins in the rougher runs, has no final run on this state's structure. So their lead may be smaller.", "Without a U, the gap in r²SCAN of a compound with moments on an open d shell can be several times too narrow."]}}